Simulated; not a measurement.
{"formula": "Sm3Rh2", "space_group": "R-3", "property": "phonon-limited electrical resistivity", "method": {"name": "Harmonic phonons and their coupling to the electrons by linear response in r²SCAN, without spin–orbit coupling, and then the Boltzmann equation, whose result our own script scales to the converged plasma energy", "program": "our DFT code", "known_error": "In our tests it gave 0.35 to 1.6 times the measured resistivities of 37 compounds, and typically 0.85 times, but no crystal in those tests has 4f moments."}, "notes": ["The mesh of phonons stands for a supercell 12 Å wide. The electrons' smearing of 0.4 eV, with which the phonons were calculated, can hide a weak charge-density wave. For the sums over the Fermi surface, the phonons and their coupling were interpolated onto a much denser mesh.", "The resistivity that is given without an axis is the inverse of the conductivity's mean over directions, the mean free path is a mean too, and the plasma energy a root mean square.", "The 4f moments of Sm, which would scatter the carriers too, are left out.", "In our tests on 20 superconductors, λ in r²SCAN was typically 1.5 times the value inferred from experiment.", "The remaining notes are on the crystal's structure and ground state.", "Sm is calculated as trivalent, with its 4f electrons held in the core, so their moment and levels are left out. Its PAW file is pslibrary's, regenerated with an added f projector that was set by agreement with VASP."], "caution": "Some of these results are doubtful; see the notes after them.", "values": {"resistivity_300K_microohm_cm": 170, "resistivity_by_axis_300K_microohm_cm": {"a": 170, "c": 170}, "resistivity_rise_300K_percent_per_K": 0.34, "resistivity_77K_microohm_cm": 38, "resistivity_of_8nm_wire_along_best_of_three_axes_300K_microohm_cm": 210, "current_weighted_mean_free_path_300K_nm": 2.3, "drude_lifetime_300K_fs": 7.6, "electronic_thermal_conductivity_by_wiedemann_franz_300K_W_per_m_K": 4.3, "plasma_energy_eV": 1.9, "plasma_energy_by_axis_eV": {"a": 1.9, "c": 2.0}, "root_mean_square_fermi_speed_1e6_m_per_s": 0.25, "states_of_both_spins_at_fermi_level_per_eV_per_atom": 0.57, "electron_phonon_coupling_lambda": 0.53, "transport_electron_phonon_coupling": 0.52, "phonon_energy_below_which_half_of_the_transport_coupling_lies_meV": 7.9, "phonon_energy_below_which_half_of_the_resistivity_at_77K_lies_meV": 7.5}, "structure": {"cell": {"a": 8.74, "c": 16.604}, "sites": [["Sm", "3a", 0, 0, 0], ["Sm", "6c", 0, 0, 0.2031], ["Sm", "18f", 0.0153, 0.2611, 0.5939], ["Rh", "18f", 0.0201, 0.6149, 0.5694]], "relaxed_in": "r²SCAN", "starting_structure": "a measured one from the Crystallography Open Database"}, "ground_state": {"method": "r²SCAN", "program": "our DFT code", "energy_above_hull_meV_per_atom": 5, "magnetic_order_without_4f_moments": "none"}, "notes_on_the_results": {"notes": ["The density of states is averaged over much less than 0.1 eV, and a mean over that range differs from it.", "In μΩ cm, the resistivity is 1207 times the transport coupling, λ_tr, over the square of the plasma energy in eV, times 0.99 for how fully 300 K excites the phonons, and times 1.04 for the rest: the current favours the states that scatter least, and the bands change within kT of the Fermi level. The rise with temperature and the value at 77 K are by Ziman's formula, which at 77 K lay 10 to 80% above the full Boltzmann equation in our tests.", "The mean free path is so short that a real crystal's resistivity would begin to saturate, below the value given. The wire is a square one along c, the best of three directions at right angles, whose walls scatter every electron diffusely. Wires in other directions may differ: in our two tests on cubic metals, they gave up to 7% more in NiAl, and about twice as much in ReO₃.", "The mean free path isn't scaled to the converged plasma energy, and its convergence with the mesh for the Fermi surface wasn't checked. With an eighth of the points on the mesh for the Fermi surface, the resistivity comes out within 1%, and the wire's differs by under 1%. The density of states on the mesh for the Fermi surface is 4% below the converged one, so λ is probably about as much too low. The figure that is given for the states at the Fermi level is the converged one, and not the mesh's. The phonons' own mesh wasn't refined. At q = (0, 0, 1.5) and q = (0.5, 0, 0.5) in the reciprocal axes of the cell that is given, where a distortion would double the primitive cell, the phonons are merely interpolated, so an instability there could be missed."]}, "run_times": {"this_property": ["Our DFT code, r²SCAN single point (15 atoms, 3×3×3 k-mesh): 14 s on 4 vCPUs (Intel Xeon).", "Our DFT code, r²SCAN single point (15 atoms, 324 k-points): 37 s on 16 vCPUs (Intel Xeon).", "Our DFT code, r²SCAN relaxation (15 atoms, 5×5×5 k-mesh, 4 steps): 11 s on 16 vCPUs (Intel Xeon).", "Our DFT code, r²SCAN DFPT electron–phonon coupling with its ground state, Boltzmann resistivity and Eliashberg equations (15 atoms, 108 k-points, 4-point q-mesh, 2,048-point fine k- and q-mesh): 88 min on 60 vCPUs (Intel Xeon).", "Together these used 89 vCPU-hours."]}}